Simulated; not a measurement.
{"formula": "As2TeSe2", "space_group": "C2/m", "property": "surface energy and band edges", "of": {"face": "(1 0 0)", "termination": "Te, with As at 1.31 Å beneath it as cut"}, "method": {"name": "r²SCAN+rVV10 on a slab, with HSE06 for the band edges that are marked so", "program": "dft", "known_error": "In our tests on ten faces, ionisation energies were on average 0.4 eV off in HSE06 and 0.8 in r²SCAN, and up to 1.1 and 1.7 too low (MgO), and seven faces' affinities 0.3 and 0.4 eV off on average, and up to 0.9 and 1.2; the surface energy is untested."}, "notes": ["Layers, chains or molecules can stay where the learned potential left them, with forces under the limit, so the outer atoms' moves are unsure.", "The cut breaks no bond between nearest neighbours.", "The slab is bare and stoichiometric. A learned potential (PET-OMat) chose its cut and starting positions, from which r²SCAN+rVV10 relaxed it, with its middle held. A reconstruction may have been missed.", "The values leave out spin–orbit coupling.", "The remaining notes are on the crystal's structure and ground state.", "Without spin–orbit coupling, a narrow gap in r²SCAN+rVV10 of a compound of Sb, Te, Hg or Tl can be too wide as well as too narrow."], "structure": {"cell": {"a": 14.327, "b": 3.842, "c": 9.507, "beta": 94.86}, "sites": [["As", "4i", 0.1178, 0, 0.4333], ["As", "4i", 0.2952, 0, 0.8632], ["Te", "4i", 0.4738, 0, 0.7213], ["Se", "4i", 0.1373, 0, 0.9653], ["Se", "4i", 0.2662, 0, 0.3298]], "relaxed_in": "r²SCAN+rVV10", "starting_structure": "a calculated one, made by putting other elements into a structure from the Materials Project or the Crystallography Open Database and relaxing it with the learned potential PET-OMat", "slab": {"atoms": 30, "thickness_A": 21.4, "surface_cell": {"a": 3.84, "b": 9.51, "gamma": 90.0}}}, "values": {"surface_energy_J_per_m2": 0.21, "ionisation_energy_eV": 4.99, "electron_affinity_eV": 4.27, "ionisation_energy_hse06_eV": 5.14, "electron_affinity_hse06_eV": 4.14, "gap_at_face_eV": 0.72, "tensile_surface_stress_averaged_over_directions_N_per_m": 0.1, "outer_atoms_move_out_from_slab_middle_A": {"Te": 0.01}}, "ground_state": {"method": "r²SCAN+rVV10", "program": "dft", "energy_above_hull_meV_per_atom": 2, "magnetic_order": "none"}, "run_times": {"this_property": ["The learned potential PET-OMat, first guess at the structure, which DFT may not use (10 atoms): 15 s on 4 vCPUs (AMD EPYC).", "The learned potential PET-OMat, screening and relaxations of candidate slabs, 3 runs (at most 128 atoms): from 34 s (1 face) to 3.9 min (16 faces) on 16 vCPUs (AMD EPYC), summing to 5.2 min.", "r²SCAN+rVV10 relaxation in a fixed cell, 6 runs (cell with vacuum): from 24 s (20 atoms, 18 k-points, 8 steps) to 55 s (40 atoms, 12 k-points, 7 steps) on 16 vCPUs, summing to 3.2 min.", "r²SCAN+rVV10 single point, 8 runs: from 11 s (10 atoms, 168 k-points) to 39 s (40 atoms, 24 k-points, cell with vacuum) on 16 vCPUs, summing to 2.7 min.", "r²SCAN+rVV10 single point, 4 runs: from 18 s (10 atoms, 120 k-points) to 19 s (20 atoms, 15 k-points, cell with vacuum) on 4 vCPUs (AMD EPYC), summing to 73 s.", "r²SCAN+rVV10 single point with band energies, 3 runs (cell with vacuum): from 25 s (30 atoms, 24 k-points, bands at 21 k-points) to 71 s (40 atoms, 24 k-points, bands at 26 k-points) on 16 vCPUs (AMD EPYC), summing to 2.3 min.", "r²SCAN+rVV10 single point with band energies, 2 runs (10 atoms, bands at 1 k-point): 11 s (60 k-points) and 13 s (80 k-points) on 4 vCPUs (AMD EPYC).", "HSE06 single point with band energies (10 atoms, 60 k-points, bands at 8 k-points): 40 s on 16 vCPUs (AMD EPYC).", "HSE06 single point, 3 runs (cell with vacuum): from 4.5 min (20 atoms, 10 k-points) to 32 min (30 atoms, 10 k-points) on 16 vCPUs (AMD EPYC), summing to 46 min.", "Together these used 16 vCPU-hours.", "These runs were for 3 cuts of its faces together."]}}